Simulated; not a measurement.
{"formula": "Na3RhH6", "space_group": "Pnma", "property": "Seebeck coefficient against doping and temperature", "of": {"carriers": "holes"}, "method": {"name": "Boltzmann equation at a constant relaxation time, on r²SCAN's bands with spin–orbit coupling", "program": "The DFT code and BoltzTraP2 26.3.1", "known_error": "In our only tests with gaps over 1 eV in r²SCAN, on three oxides and TiCoSb, whose gaps reach 2.2 eV, it fell short of all 14 measured coefficients, typically by a third. Our checks add no k-points between the lines that a note describes, so a value can occasionally be off by several times what they show, above all where many bands cross near an edge, as in a supercell."}, "notes": ["Each mass is that of one parabolic band with as many holes and the same conductivity or Seebeck coefficient.", "The values without an axis are for grains of all orientations side by side.", "While one sign of carrier conducts, the coefficient depends on how the relaxation time changes with energy, and not on its length. The second set of values has scattering in proportion to the density of states, which in doped crystals missed measurements by more, nearly always falling short, and sometimes had the wrong sign.", "Doping only moves the Fermi level in the static crystal's bands, which is crude at 10²¹ per cm³. Phonon drag and polarons are left out, and whether the crystal can be so doped or so heated isn't calculated.", "The remaining notes are on the crystal's structure and ground state.", "The gap in r²SCAN is typically 20 to 30% too narrow, by our tests."], "caution": "Some of these results are doubtful; see the notes after them.", "structure": {"cell": {"a": 9.262, "b": 5.199, "c": 9.531}, "sites": [["Na", "4c", 0.0448, 0.25, 0.1272], ["Na", "4c", 0.2183, 0.25, 0.7505], ["Na", "4c", 0.397, 0.25, 0.0326], ["Rh", "4c", 0.2215, 0.25, 0.3996], ["H", "4c", 0.1263, 0.25, 0.545], ["H", "4c", 0.3118, 0.25, 0.25], ["H", "8d", 0.1093, 0.0308, 0.3372], ["H", "8d", 0.1694, 0.5225, 0.9635]], "relaxed_in": "r²SCAN", "starting_structure": "a calculated one from the Materials Project"}, "values": {"net_doping_per_cm3": [1e+18, 1e+19, 1e+20, 1e+21], "seebeck_coefficient_microvolt_per_K": {"300 K": [821, 623, 424, 222], "600 K": [857, 659, 460, 260], "900 K": [932, 734, 536, 340]}, "seebeck_coefficient_with_scattering_by_density_of_states_microvolt_per_K": {"300 K": [814, 615, 417, 214], "600 K": [897, 699, 501, 306], "900 K": [1108, 910, 712, 521]}, "seebeck_coefficient_by_axis_microvolt_per_K": {"a": {"300 K": [854, 656, 457, 254], "600 K": [878, 680, 481, 281], "900 K": [949, 751, 552, 356]}, "b": {"300 K": [815, 616, 417, 215], "600 K": [850, 652, 453, 253], "900 K": [935, 737, 539, 344]}, "c": {"300 K": [824, 625, 427, 226], "600 K": [862, 664, 465, 266], "900 K": [919, 721, 522, 326]}}, "conductivity_over_relaxation_time_1e18_per_ohm_m_s": {"300 K": [0.00033, 0.0033, 0.033, 0.31], "600 K": [0.00018, 0.0018, 0.018, 0.17], "900 K": [0.00014, 0.0014, 0.014, 0.13]}, "conductivity_over_relaxation_time_by_axis_1e18_per_ohm_m_s": {"a": {"300 K": [9.8e-05, 0.00098, 0.0098, 0.096], "600 K": [6.5e-05, 0.00065, 0.0065, 0.063], "900 K": [5.5e-05, 0.00055, 0.0055, 0.054]}, "b": {"300 K": [0.00061, 0.006, 0.06, 0.56], "600 K": [0.00031, 0.0031, 0.031, 0.29], "900 K": [0.00024, 0.0024, 0.023, 0.23]}, "c": {"300 K": [0.00028, 0.0028, 0.028, 0.26], "600 K": [0.00016, 0.0016, 0.016, 0.15], "900 K": [0.00012, 0.0012, 0.012, 0.12]}}, "fermi_level_below_the_valence_band_top_eV": {"300 K": [-0.22, -0.16, -0.1, -0.03], "600 K": [-0.46, -0.35, -0.23, -0.1], "900 K": [-0.72, -0.54, -0.36, -0.18]}, "conductivity_mass_in_electron_masses": {"300 K": [86, 86, 86, 92], "600 K": [160, 160, 160, 170], "900 K": [210, 210, 210, 210]}, "seebeck_mass_in_electron_masses": {"300 K": [13, 13, 13, 12], "600 K": [8.4, 8.3, 8.3, 8.0], "900 K": [10, 10, 10, 10]}, "highest_power_factor_over_relaxation_time_1e10_W_per_m_K2_s": {"300 K": 1.5, "600 K": 1.1, "900 K": 1.5}, "doping_at_that_power_factor_per_cm3": {"300 K": 1e+21, "600 K": 1e+21, "900 K": 1e+21}, "seebeck_coefficient_at_that_power_factor_microvolt_per_K": {"300 K": 222, "600 K": 260, "900 K": 340}, "gap_of_these_bands_eV": 3.37}, "ground_state": {"method": "r²SCAN", "program": "dft", "energy_above_hull_meV_per_atom": 0, "magnetic_order": "none"}, "notes_on_the_results": {"notes": ["The holes are so heavy that they may hop rather than move in bands, which the calculation assumes.", "The bands have a gap of 3.37 eV, against a gap of 3.48 eV without spin–orbit coupling.", "Within 0.3 eV of their top, the valence bands have maxima at the zone-boundary point k = (0.5, 0.5, 0) (one valley), at the zone-boundary point k = (0, 0.5, 0) (one valley, 0.01 eV lower), at the zone-boundary point k = (0.5, 0.5, 0) (one valley, 0.04 eV lower), at the zone-boundary point k = (0, 0.5, 0) (one valley, 0.06 eV lower) and further off at other points. Here k is in the reciprocal axes of the conventional cell. Valleys with a barrier of under 15 meV between them count as one. Where two bands cross, the interpolation can make the crossing look like a valley.", "The sums count the calculated bands' states within 1.2 eV of the band edges, with BoltzTraP2's limit on the Fermi function's argument (fd._FD_XMAX) set to 60. For the second set, our script finds the mean squared velocity at each energy in bins of 0.005 meV, on up to eight randomly shifted k-meshes.", "BoltzTraP2 interpolated the bands from 396 k-points that symmetry leaves distinct, and misses further points near the edges by about 1 meV. The crystal's lattice planes lie up to 9.5 Å apart, so each k-point near a band edge was put on a line of 12 across the zone, at right angles to those planes. As a check, the sums were repeated with lines of half as many, and with a Fourier series that is smoother from one line to the next, each time with other random shifts. That changes the given tables of Seebeck coefficients and conductivities by 5% or less, with a coefficient's size taken as at least 86 μV/K and at most 500.", "The highest power factor is sought among the dopings of 10¹⁷ to 10²¹ per cm³ that give the coefficient the carriers' own sign, and leave the Fermi level within 0.5 eV of the gap. At 300, 600 and 900 K it is still rising at one of those limits."]}, "run_times": {"this_property": ["r²SCAN+SOC single point with band energies, 4 runs (40 atoms, 24 k-points): from 34 s (bands at 26 k-points) to 75 s (bands at 82 k-points) on 16 vCPUs (Intel Xeon), summing to 3.7 min.", "r²SCAN+SOC single point with band energies, 2 runs (40 atoms, 24 k-points): 4.4 min (bands at 119 k-points) and 4.4 min (bands at 120 k-points) on 16 vCPUs (Intel Xeon).", "BoltzTraP2, band interpolation and Boltzmann transport, 3 runs (40 atoms, 24 bands): from 26 s (301 irreducible k-points) to 41 s (396 irreducible k-points) on 4 vCPUs (AMD EPYC), summing to 99 s.", "BoltzTraP2, band interpolation and search for valleys (40 atoms, 24 bands, 163 irreducible k-points): 9 s on 4 vCPUs (AMD EPYC).", "Together these used 3.5 vCPU-hours."]}}